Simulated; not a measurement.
{"formula": "Ir2MnGa", "space_group": "Fm-3m", "property": "surface energy and work function", "of": {"face": "(1 0 0)", "termination": "half a plane of MnGa, with 2 Ir at 1.51 Å beneath it as cut"}, "method": {"name": "r²SCAN on a slab", "program": "dft", "known_error": "In our r²SCAN tests on four faces of Fe and Ni, work functions were 0.25 to 1.0 eV too low, and Fe's mean surface energy matched measurement; other magnets' are untested."}, "notes": ["Those differ slightly, which adds to the error of any difference between the runs, and can by itself fail a check.", "The slab was started in the crystal's magnetic order, and no other was tried at the face.", "The surface stress is rough: in our test on one face of a metal, it went from 0.8 to 1.9 N/m with the mesh and the thickness.", "The moments are sizes, for each element's outermost atoms, however deep those lie. Each is within a sphere whose radius is about 0.4 of its atom's shortest bond, so a change in that bond at the face changes the value by that alone.", "The cut leaves half of one plane on each side, and a face that ends in a whole plane can have very different values.", "The cut breaks 21.8 Ir–Ga (2.62 to 2.64 Å), 21.8 Ir–Mn (2.61 to 2.62 Å), 21.8 Mn–Ga (3.03 Å) and 10.9 Ir–Ir (3.01 to 3.04 Å) bonds per nm², for the two new faces together.", "The slab is bare and stoichiometric. A learned potential (PET-OMat) chose its cut and starting positions, from which r²SCAN relaxed it. A reconstruction may have been missed, and no other thickness was tried.", "The values leave out spin–orbit coupling.", "The remaining notes are on the crystal's structure and ground state.", "r²SCAN can give a metal moments that are too large, or that the real one lacks, and can choose the wrong order."], "caution": "The crystal's structure or ground state is in some doubt; see the notes after the results.", "values": {"surface_energy_J_per_m2": 2.44, "work_function_eV": 4.0, "tensile_surface_stress_averaged_over_directions_N_per_m": 3.7, "outer_atoms_move_out_from_slab_middle_A": {"Ga": -0.22, "Mn": -0.03}, "moment_within_spheres_of_topmost_atoms_μB": {"Mn": 4.14}, "their_moment_within_spheres_in_the_crystal_μB": {"Mn": 3.78}}, "structure": {"cell": {"a": 6.053}, "sites": [["Ir", "8c", 0.25, 0.25, 0.25], ["Mn", "4a", 0, 0, 0], ["Ga", "4b", 0.5, 0.5, 0.5]], "relaxed_in": "r²SCAN", "starting_structure": "a calculated one from the Materials Cloud three-dimensional crystals database, as copied in the data set Massive Atomic Diversity", "slab": {"atoms": 32, "thickness_A": 12.1, "surface_cell": {"a": 4.28, "b": 8.57, "gamma": 90.0}}}, "ground_state": {"method": "r²SCAN", "program": "dft", "energy_above_hull_meV_per_atom": 0, "magnetic_order": "antiferromagnetic"}, "notes_on_the_results": {"notes": ["Another cut of this face gives 2.59 J/m², as the mean of its two sides.", "The remaining notes are on the crystal's structure and ground state.", "In its magnetic order, a distortion shifts atoms by up to 0.01 Å, which is averaged out in the structure that is given."]}, "run_times": {"this_property": ["The learned potential PET-OMat, first guess at the structure, which DFT may not use (8 atoms): 9 s on 4 vCPUs (AMD EPYC).", "The learned potential PET-OMat, screening and relaxations of candidate slabs, 3 runs (at most 96 atoms): from 22 s (1 face) to 1.8 min (8 faces) on 16 vCPUs, summing to 2.5 min.", "r²SCAN relaxation in a fixed cell, 5 runs (spin-polarised, cell with vacuum, 5 steps): from 30 s (16 atoms, 81 k-points) to 2.6 min (32 atoms, 45 k-points) on 16 vCPUs (AMD EPYC), summing to 8.9 min.", "r²SCAN single point, 7 runs (spin-polarised): from 19 s (8 atoms, 1,690 k-points) to 3.3 min (32 atoms, 104 k-points, cell with vacuum) on 16 vCPUs (AMD EPYC), summing to 11 min.", "r²SCAN single point, 2 runs (spin-polarised, cell with vacuum): 69 s (16 atoms, 169 k-points) and 8.3 min (32 atoms, 91 k-points) on 16 vCPUs (AMD EPYC).", "Together these used 8.5 vCPU-hours.", "These runs were for 5 cuts of its faces together."]}}